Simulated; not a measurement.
{"guest": "N", "face": "Co(0001)", "about": "N on the face and between the atoms under it. That bears on whether it gathers at the face of a growing film of Co, or is buried in it.", "coverage": "2 N atoms in the cell, or 4.2 on each nm². One goes under the face while the others stay on their sites.", "method": "Plane-wave PAW DFT in VASP 6.6.1, with its usual datasets at 450 eV. rev-vdW-DF2 made the structures, from the proposals of the learned potential PET-MAD. RPBE, BEEF-vdW and r²SCAN+rVV10 are single points on those, with all lengths scaled to each one's own lattice. The face is an ideal one, in a small cell with no other defect, and energies are electronic unless they say otherwise. The slab is Co54, 10.0 Å thick with its lowest 18 atoms held, in a cell of 0.48 nm² by 23.5 Å. Its k-mesh is 3×3 for structures and 5×5 for energies, which are extrapolated from a Gaussian smearing of 0.2 eV, and have a dipole correction. The slab is a ferromagnet in every run, and rev-vdW-DF2's nonlocal term has its form for spin. Against rev-vdW-DF2's, lengths are +1.7% in RPBE, +1.2% in BEEF-vdW, -0.2% in r²SCAN+rVV10. A depth is measured from the surface that a ball of radius 4 Å traces as it rolls over the film's nuclei. An atom is on the face where that is negative, shallow down to 2.15 Å, and deep from there to 4.3 Å.", "search": "PET-MAD relaxed 64 layers on the lone atom's sites, and DFT 1 of them. The layer is the lowest whose atoms all stay apart and on the face. The atom that goes under is PET-MAD's most weakly bound, among those whose removal moves no other by over 0.9 Å, if there are any. PET-MAD relaxed 209 starts of that atom, on the face and under it, and found 29 minima that leave the other atoms on their sites. DFT relaxed the lowest few of each zone. A zone's state is the lowest that ended there. Any structure in which whole planes of the film had slid was set aside, even if lower, since these values are for the unfaulted film. PET-MAD then tried 91 bands between near minima, and 48 pushes of the atom. A top is the highest saddle that DFT converged on the lowest route that was found between two states, and was followed down on both sides. A route may begin at any site on the face whose depth is less than −0.8 Å, since moves along the face are taken to be easier. A lower state or route may exist, and a hop this near the face needn't have the bulk's barrier.", "known_errors": ["Our check against measurements, mostly quoted ones, had only lone atoms in pure metals, with no halogen and only two on a lattice site. It added the interstitials' zero-point energies. For the deepest H's energy against the enthalpy of solution in the bulk, in 14 cases (H), rev-vdW-DF2 was off by a mean 0.11 eV (24% of their mean size), and by 21% in the changes between them, which met our mark. The first figure is 42% in RPBE, 52% in BEEF-vdW and 23% in r²SCAN+rVV10. For the face's state against the deepest, beside the enthalpy of segregation, in 15 cases (C, S, Si and H), rev-vdW-DF2 was off by a mean 0.29 eV (23% of their mean size), and by 56% in the changes between them, which missed our mark. The first figure is 25% in RPBE, 25% in BEEF-vdW and 30% in r²SCAN+rVV10. Those on a lattice site were off by 0.70 eV (50%) and 0.75 eV (79%), against measurements that we had marked beforehand as weak.", "For the barriers against measured ones, most of which are of diffusion in the bulk and were set beside the inner hop's, in 15 cases (C, H, N and O), rev-vdW-DF2 was off by a mean 0.24 eV (18% of their mean size), and by 34% in the changes between them, which missed our mark. The first figure is 17% in RPBE, 19% in BEEF-vdW and 19% in r²SCAN+rVV10.", "In random samples, the differences between a case's states and tops moved by a mean 0.01 eV (1% of their mean size) and at most 0.10 eV, in 174 cases, with two more k-points each way in rev-vdW-DF2. Lone atoms' formation energies then moved by a mean 0.01 eV (1% of their mean size) and at most 0.14 eV, in 171 cases. The Bader charges' grid wasn't tested.", "Our DFT code, a second code with its own datasets, differed on the energies between states and tops by a mean 0.02 eV (1% of their mean size) and at most 0.14 eV, in 122 cases, and in r²SCAN+rVV10 by a mean 0.02 eV (1% of their mean size) and at most 0.15 eV, in 122 cases. It didn't repeat the formation energies.", "On lattice sites, a larger slab moved those differences in rev-vdW-DF2 by a mean 0.11 eV (13% of their mean size) and at most 0.53 eV, in 18 cases, and the formation energies by a mean 0.09 eV (5% of their mean size) and at most 0.59 eV, in 20 cases.", "Between the atoms, a larger slab moved those differences in rev-vdW-DF2 by a mean 0.08 eV (4% of their mean size) and at most 0.37 eV, in 9 cases, and the formation energies by a mean 0.05 eV (4% of their mean size) and at most 0.20 eV, in 9 cases.", "With three times the starts, on the same potential, 1 of 119 states and 1 of 15 tops were new or over 0.05 eV lower."], "states": {"on the face": {"mean_formation_energy_eV": {"from": "NH3 less 3/2 H2, in the gas", "rev-vdW-DF2": 0.36, "RPBE": 0.79, "BEEF-vdW": 0.66, "r²SCAN+rVV10": 0.87, "range": "0.51 eV, 76% of their mean size", "signs": "agree"}, "in_rev-vdW-DF2": {"depth_Å": -1.24, "height_over_the_clean_face's_outermost_atoms_Å": 1.03, "nearest_neighbours_Å": {"Co": [1.76, 1.76, 1.76]}, "nearest_other_guest_Å": 4.28, "bader_charge_e": -0.78, "largest_move_of_a_film_atom_Å": 0.07, "strain_energy_of_the_film_without_its_guests_on_the_structures_mesh_eV": 0.14, "change_of_the_cell's_moment_μB": -4.1, "wavenumbers_cm-1": "466 468 566", "it_and_its_neighbours_Å": "N 0.00 0.00 1.03; Co 0.00 1.45 0.04; Co 1.26 -0.73 0.04; Co -1.26 -0.73 0.04; N 0.00 4.28 1.01"}}, "shallow": {"energy_over_that_on_the_face_eV": {"rev-vdW-DF2": 0.85, "RPBE": 0.96, "BEEF-vdW": 0.94, "r²SCAN+rVV10": 0.83, "range": "0.13 eV, 15% of their mean size", "signs": "agree"}, "in_rev-vdW-DF2": {"depth_Å": 0.63, "height_over_the_clean_face's_outermost_atoms_Å": -0.8, "nearest_neighbours_Å": {"Co": [1.8, 1.8, 1.83, 1.87, 1.9, 1.9]}, "nearest_other_guest_Å": 3.6, "bader_charge_e": -1.09, "largest_move_of_a_film_atom_Å": 0.19, "strain_energy_of_the_film_without_its_guests_on_the_structures_mesh_eV": 0.71, "change_of_the_cell's_moment_μB": -3.6, "wavenumbers_cm-1": "532 580 588", "it_and_its_neighbours_Å": "N 0.00 0.00 -0.80; Co -0.05 -1.54 0.12; Co 1.31 0.82 0.12; Co -1.36 0.78 0.15; Co 1.25 -0.72 -1.99; Co -1.32 -0.72 -1.97; Co -0.04 1.50 -1.97; N -2.64 1.53 1.12"}}, "deep": {"energy_over_that_on_the_face_eV": {"rev-vdW-DF2": 0.86, "RPBE": 0.99, "BEEF-vdW": 0.99, "r²SCAN+rVV10": 0.86, "range": "0.13 eV, 14% of their mean size", "signs": "agree"}, "in_rev-vdW-DF2": {"depth_Å": 2.73, "height_over_the_clean_face's_outermost_atoms_Å": -2.9, "nearest_neighbours_Å": {"Co": [1.83, 1.84, 1.84, 1.85, 1.85, 1.85]}, "nearest_other_guest_Å": 5.49, "bader_charge_e": -1.06, "largest_move_of_a_film_atom_Å": 0.17, "strain_energy_of_the_film_without_its_guests_on_the_structures_mesh_eV": 0.56, "change_of_the_cell's_moment_μB": -3.9, "wavenumbers_cm-1": "559 569 582", "it_and_its_neighbours_Å": "N 0.00 0.00 -2.90; Co 1.29 0.74 -3.98; Co -1.30 0.74 -3.98; Co -0.01 -1.50 -3.98; Co -0.02 1.50 -1.83; Co 1.29 -0.77 -1.83; Co -1.32 -0.76 -1.86; N -1.25 3.56 1.09"}}}, "barriers": {"rates": "By transition-state theory for one atom, at kT/h over the highest in free energy of the top and the two states, with no tunnelling or count of equivalent paths. Only that atom vibrates, harmonically and as in rev-vdW-DF2, with modes under 50 cm⁻¹ raised to that. At a top it has the two modes across its own motion.", "°C": [200, 300, 400], "from the face to the shallow state": {"route": "PET-MAD's route has 1 saddle. DFT tried the tops of 3 routes.", "inward": {"barrier_eV": {"rev-vdW-DF2": 1.46, "RPBE": 1.39, "BEEF-vdW": 1.42, "r²SCAN+rVV10": 1.67, "range": "0.28 eV, 19% of their mean size"}, "rev-vdW-DF2_zero_point_change_to_the_top_eV": 0.0, "rev-vdW-DF2_prefactor_at_300_°C_per_s": "5.9e+12", "log10_rate_constant_per_s": {"rev-vdW-DF2": [-2.9, -0.1, 1.8], "RPBE": [-2.1, 0.5, 2.4], "BEEF-vdW": [-2.4, 0.3, 2.1], "r²SCAN+rVV10": [-5.0, -1.9, 0.3], "range": [2.9, 2.4, 2.1]}}, "outward": {"barrier_eV": {"rev-vdW-DF2": 0.61, "RPBE": 0.43, "BEEF-vdW": 0.47, "r²SCAN+rVV10": 0.84, "range": "0.41 eV, 70% of their mean size"}, "rev-vdW-DF2_zero_point_change_to_the_top_eV": -0.01, "rev-vdW-DF2_prefactor_at_300_°C_per_s": "7.1e+12", "log10_rate_constant_per_s": {"rev-vdW-DF2": [6.4, 7.6, 8.4], "RPBE": [8.4, 9.2, 9.7], "BEEF-vdW": [7.9, 8.8, 9.4], "r²SCAN+rVV10": [4.0, 5.5, 6.7], "range": [4.4, 3.7, 3.0]}}, "top_in_rev-vdW-DF2": {"depth_Å": -0.23, "height_over_the_clean_face's_outermost_atoms_Å": -0.06, "nearest_neighbours_Å": {"Co": [1.69, 1.69, 1.7]}, "nearest_other_guest_Å": 3.33, "bader_charge_e": -0.95, "largest_move_of_a_film_atom_Å": 0.31, "strain_energy_of_the_film_without_its_guests_on_the_structures_mesh_eV": 1.13, "change_of_the_cell's_moment_μB": -4.5, "wavenumbers_cm-1": "743 810", "it_and_its_neighbours_Å": "N 0.00 0.00 -0.06; Co -0.10 -1.68 0.08; Co 1.40 0.92 0.08; Co -1.47 0.85 0.07; N -2.69 1.55 1.15"}, "minima_on_its_two_sides_in_rev-vdW-DF2": {"outer": {"is": "on the face", "depth_Å": -1.25, "eV_against_the_top_on_the_structures_mesh": -1.41}, "inner": {"is": "shallow", "depth_Å": 0.64, "eV_against_the_top_on_the_structures_mesh": -0.63}}}, "from the shallow state to the deep state": {"route": "PET-MAD's route has 5 saddles, of which DFT tried the highest 4. DFT tried the tops of 2 routes.", "inward": {"barrier_eV": {"rev-vdW-DF2": 1.47, "RPBE": 1.35, "BEEF-vdW": 1.41, "r²SCAN+rVV10": 1.6, "range": "0.25 eV, 17% of their mean size"}, "rev-vdW-DF2_zero_point_change_to_the_top_eV": -0.01, "rev-vdW-DF2_prefactor_at_300_°C_per_s": "7.4e+12", "log10_rate_constant_per_s": {"rev-vdW-DF2": [-2.6, 0.1, 2.0], "RPBE": [-1.3, 1.2, 2.9], "BEEF-vdW": [-2.0, 0.6, 2.5], "r²SCAN+rVV10": [-4.1, -1.1, 1.0], "range": [2.8, 2.3, 1.9]}}, "outward": {"barrier_eV": {"rev-vdW-DF2": 1.46, "RPBE": 1.32, "BEEF-vdW": 1.36, "r²SCAN+rVV10": 1.57, "range": "0.25 eV, 18% of their mean size"}, "rev-vdW-DF2_zero_point_change_to_the_top_eV": -0.02, "rev-vdW-DF2_prefactor_at_300_°C_per_s": "7.4e+12", "log10_rate_constant_per_s": {"rev-vdW-DF2": [-2.5, 0.2, 2.1], "RPBE": [-1.0, 1.4, 3.2], "BEEF-vdW": [-1.5, 1.0, 2.8], "r²SCAN+rVV10": [-3.7, -0.8, 1.3], "range": [2.7, 2.2, 1.9]}}, "top_in_rev-vdW-DF2": {"depth_Å": 2.07, "height_over_the_clean_face's_outermost_atoms_Å": -2.18, "nearest_neighbours_Å": {"Co": [1.71, 1.71, 1.71, 1.82, 2.14]}, "nearest_other_guest_Å": 3.48, "bader_charge_e": -0.91, "largest_move_of_a_film_atom_Å": 0.27, "strain_energy_of_the_film_without_its_guests_on_the_structures_mesh_eV": 1.31, "change_of_the_cell's_moment_μB": -4.7, "wavenumbers_cm-1": "726 739", "it_and_its_neighbours_Å": "N 0.00 0.00 -2.18; Co -1.46 0.83 -1.85; Co 1.46 0.83 -1.85; Co 0.00 -1.69 -1.94; Co 0.00 -0.02 -4.00; Co 0.00 0.04 -0.04; N 0.00 -1.35 1.03"}, "minima_on_its_two_sides_in_rev-vdW-DF2": {"outer": {"is": "shallow", "depth_Å": 1.33, "eV_against_the_top_on_the_structures_mesh": -0.86}, "inner": {"is": "deep", "depth_Å": 2.63, "eV_against_the_top_on_the_structures_mesh": -0.23}}}}, "doubts": ["Some of these results are doubtful; see the notes after them."], "notes_on_the_results": {"doubts": ["The top before the shallow state may be too high, as another route couldn't be settled in DFT. Its proposed saddle didn't converge."]}, "run_times": ["rev-vdW-DF2 single points on a crystal at several volumes in VASP (2 atoms): 432 s on 16 vCPUs (AMD EPYC).", "RPBE single points on a crystal at several volumes in VASP (2 atoms): 76 s on 16 vCPUs (AMD EPYC).", "BEEF-vdW single points on a crystal at several volumes in VASP (2 atoms): 399 s on 16 vCPUs (AMD EPYC).", "r²SCAN+rVV10 single points on a crystal at several volumes in VASP (2 atoms): 214 s on 16 vCPUs (AMD EPYC).", "a search with the learned potential PET-MAD, 9 runs (54 to 56 atoms): 5 to 3,748 s each on 16 vCPUs (AMD EPYC, Intel Xeon).", "rev-vdW-DF2 relaxation of a slab in VASP, with the learned potential PET-MAD choosing the steps, 14 runs (54 to 56 atoms): 1,744 to 4,261 s each on 16 vCPUs (AMD EPYC, Intel Xeon).", "rev-vdW-DF2 single point on a slab in VASP, with Bader's charges by critic2, 8 runs (54 to 56 atoms): 1,716 to 3,130 s each on 16 vCPUs (AMD EPYC, Intel Xeon).", "RPBE, BEEF-vdW and r²SCAN+rVV10 single points on a slab in VASP, 6 runs (54 to 56 atoms): 6,045 to 20,521 s each on 16 vCPUs (AMD EPYC, Intel Xeon).", "rev-vdW-DF2 test for spin, force constants of a guest, and single point without it in VASP, 5 runs (56 atoms): 3,058 to 4,496 s each on 16 vCPUs (AMD EPYC, Intel Xeon).", "rev-vdW-DF2 search for a saddle in VASP, with the learned potential PET-MAD choosing the steps, 8 runs (56 atoms): 2,870 to 5,737 s each on 16 vCPUs (AMD EPYC, Intel Xeon).", "rev-vdW-DF2 relaxations from a saddle's two sides in VASP, with the learned potential PET-MAD choosing the steps, 2 runs (56 atoms): 7,249 to 7,388 s each on 16 vCPUs (AMD EPYC, Intel Xeon).", "rev-vdW-DF2 relaxation of a molecule, and its single points in four functionals, in VASP, 2 runs (2 to 4 atoms): 132 to 197 s each on 16 vCPUs (AMD EPYC, Intel Xeon)."]}